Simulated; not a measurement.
{"series": "CHC* → CH* + C* on Rh(111)", "what_changes": "the layer that covers the face", "about": "These values are gathered from the members' own records, and the series may have further members that aren't given here. A pair of members is compared in the methods that have both. The methods disagree on it if two put it in opposite orders, each by more than any stated margin, and it's otherwise too close to tell if one is within that margin. Signs are counted likewise. A percentage is null where the mean size is within the margin. Agreement between methods doesn't show that they're right.", "quantities": [{"quantity": "the top above the reactants, in eV", "methods_and_checks": ["Plane-wave PAW DFT. rev-vdW-DF2 made the structures and vibrations, from starts that learned potentials proposed, and r²SCAN+rVV10, optB88-vdW and RPBE are single points on those structures. optB88-vdW is close kin to rev-vdW-DF2, so their agreement shows little. RPBE has no dispersion, so it binds large fragments too weakly, to the slab and to each other. A star marks what is adsorbed. Energies are electronic, with no zero-point energy unless they say so. PET-MAD ran with D3 dispersion. A covered cell keeps its whole layer, and no barrier to getting through that is counted. Against 15 barriers of small molecules on Ru, Rh, Ir and NiAl, derived from measurements (three are those of functionals that match molecular beams, one of them RPBE), the mean absolute error was 0.41 eV (46% of the mean size) in rev-vdW-DF2, 0.50 (55%) in r²SCAN+rVV10, 0.35 (39%) in optB88-vdW and 0.16 (18%) in RPBE. On average rev-vdW-DF2 put the 7 from the gas 0.56 eV (77%) too low, the 5 splittings on the surface 0.29 eV (31%) too low and the 3 recombinations 0.28 eV (22%) too high. In rev-vdW-DF2, 29 differences between them of over 0.2 eV (0.87 on average) were 58% off, and 86% had the right sign. So rev-vdW-DF2 missed our pass mark (0.2 eV and 25%, with differences under 50% off and 85% right in sign). RPBE met it. Trends between faces are barely tested. No measured case had a halogen, a precursor or a large ligand, or was on Mo or a silicide. That check is of clean faces. Among spectators only two values were checked, water's binding among O on Ru and CO's barrier to burning among O on Rh (with 0.44 of a layer, against the measured 0.5), and the mean absolute error was 0.18 eV (20% of the mean size) in rev-vdW-DF2, 0.33 (37%) in r²SCAN+rVV10, 0.18 (21%) in optB88-vdW and 0.27 (30%) in RPBE. These are too few for a pass."], "members": [{"member": "none", "rev-vdW-DF2": 0.87, "r²SCAN+rVV10": 0.85, "optB88-vdW": 0.86, "RPBE": 0.87}, {"member": "I*, 4 in the cell, or 4.0 a nm²", "note": "Its own record lists doubts.", "rev-vdW-DF2": 0.77, "r²SCAN+rVV10": 0.76, "optB88-vdW": 0.83, "RPBE": 0.8}], "agreement": {"margin": 0.05, "all methods but RPBE": {"on_each_member's_sign": {"agree": 2, "disagree": 0}, "on_each_pair's_order": {"agree": 0, "disagree": 0, "too_close_to_tell": 1}}, "all methods": {"on_each_member's_sign": {"agree": 2, "disagree": 0}, "on_each_pair's_order": {"agree": 0, "disagree": 0, "too_close_to_tell": 1}}, "r²SCAN+rVV10 against rev-vdW-DF2": {"on_each_member's_sign": {"agree": 2, "disagree": 0}, "on_each_pair's_order": {"agree": 1, "disagree": 0}, "mean_difference": -0.015, "mean_absolute_difference_as_percent_of_the_mean_size": 1.8, "mean_absolute_difference_in_changes_between_members_as_percent_of_their_mean_size": 10.0}, "optB88-vdW against rev-vdW-DF2": {"on_each_member's_sign": {"agree": 2, "disagree": 0}, "on_each_pair's_order": {"agree": 0, "disagree": 0, "too_close_to_tell": 1}, "mean_difference": 0.025, "mean_absolute_difference_as_percent_of_the_mean_size": 4.3, "mean_absolute_difference_in_changes_between_members_as_percent_of_their_mean_size": 70.0}, "RPBE against rev-vdW-DF2": {"on_each_member's_sign": {"agree": 2, "disagree": 0}, "on_each_pair's_order": {"agree": 1, "disagree": 0}, "mean_difference": 0.015, "mean_absolute_difference_as_percent_of_the_mean_size": 1.8, "mean_absolute_difference_in_changes_between_members_as_percent_of_their_mean_size": 30.0}}}]}